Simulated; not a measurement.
{"material": "amorphous Ta₈₀Y₁₄Zr₆ oxide", "nominal_atomic_percent": {"O": 69.97, "Ta": 24.02, "Y": 4.2, "Zr": 1.8}, "how_its_cells_were_made": "The learned potential PET-MAD-S 1.6 cooled 6 melts of about 100 atoms (starting temperature 4200 to 4400 K) at 92 to 98 K/ps, with its pressure corrected to DFT's, to 45% of their starting temperature, and then to 300 K in a few ps. VASP, in r²SCAN+rVV10 without spin, then relaxed each glass's atoms and volume at 0 K. Springs kept the hot anions from pairing. So fast a quench leaves more disorder than a real glass has, and the composition may really crystallise or unmix.", "cell": "Number 6 of 6. One cell's values scatter about the glass's.", "atoms_in_the_cell": {"O": 70, "Ta": 24, "Y": 4, "Zr": 2}, "structure": {"method": "A learned potential's quench, last relaxed in r²SCAN+rVV10 by our DFT code.", "cubic_cell_side_angstrom": 11.223, "positions_angstrom": {"O": [[2.07, 4.39, 9.83], [2.91, 6.24, 5.46], [9.2, 5.28, 0.75], [6.64, 8.98, 0.72], [8.8, 10.25, 5.89], [10.69, 5.32, 5.66], [10.47, 5.04, 8.98], [2.26, 10.92, 3.28], [0.8, 6.7, 10.95], [8.22, 2.97, 0.94], [6.46, 2.28, 7.48], [6.64, 4.57, 2.3], [0.13, 10.2, 2.08], [4.94, 0.53, 2.63], [10.66, 2.03, 7.89], [10.65, 8.1, 7.86], [3.27, 4.15, 1.05], [10.52, 3.16, 10.57], [2.13, 7.89, 8.9], [5.83, 6.37, 5.06], [6.79, 2.77, 4.3], [8.84, 3.97, 7.29], [4.43, 8.13, 6.13], [7.82, 7.05, 2.75], [5.04, 7.63, 2.32], [11.14, 7.32, 3.02], [2.21, 9.23, 6.89], [10.87, 1.74, 1.8], [0.83, 9.47, 10.34], [3.87, 9.35, 10.75], [0.49, 3.02, 5.6], [2.13, 0.66, 0.47], [1.25, 6.18, 7.18], [2.04, 8.5, 1.5], [1.57, 0.67, 6.0], [3.9, 10.58, 5.13], [7.78, 4.13, 9.79], [6.17, 6.17, 11.14], [5.48, 4.05, 6.01], [2.69, 3.88, 6.77], [4.96, 3.64, 8.84], [9.78, 3.99, 3.21], [5.67, 1.04, 10.3], [0.53, 4.33, 1.16], [4.01, 1.65, 5.73], [4.52, 3.01, 3.47], [2.14, 10.93, 8.64], [6.68, 0.16, 5.15], [5.89, 8.05, 9.19], [8.84, 1.77, 5.76], [3.63, 1.49, 8.17], [7.86, 6.34, 7.78], [9.34, 7.44, 5.68], [0.21, 9.27, 4.86], [4.83, 10.51, 7.49], [4.24, 6.32, 8.03], [7.78, 4.85, 5.05], [10.45, 0.57, 4.42], [5.87, 3.43, 0.03], [3.68, 6.91, 10.98], [8.12, 1.1, 2.73], [4.2, 5.44, 3.41], [5.69, 8.91, 4.19], [6.89, 8.77, 6.73], [1.59, 4.8, 3.82], [8.09, 9.78, 3.32], [8.27, 1.73, 9.31], [2.66, 8.23, 3.92], [2.24, 2.1, 3.0], [10.98, 10.57, 7.34]], "Ta": [[11.04, 1.39, 6.07], [3.69, 0.89, 3.87], [2.95, 3.96, 2.79], [9.54, 3.09, 8.95], [5.74, 9.95, 5.88], [4.29, 7.36, 4.13], [2.89, 7.28, 7.13], [10.04, 3.41, 1.53], [5.34, 8.02, 10.9], [1.34, 4.87, 5.72], [1.11, 0.58, 1.97], [6.84, 8.54, 2.58], [7.56, 3.12, 6.06], [5.98, 4.63, 4.11], [3.11, 0.01, 6.91], [0.9, 9.44, 8.45], [0.98, 8.78, 3.13], [10.14, 9.1, 6.17], [0.5, 4.87, 10.55], [6.5, 2.49, 9.53], [8.5, 0.22, 4.27], [2.1, 8.09, 10.96], [7.44, 4.79, 0.41], [4.28, 3.02, 7.11]], "Y": [[9.49, 6.05, 3.84], [3.63, 0.24, 10.18], [6.42, 2.18, 2.08], [4.17, 4.86, 10.46]], "Zr": [[9.76, 6.12, 7.33], [6.12, 7.04, 7.28]]}}, "density": {"method": "The volume that VASP's r²SCAN+rVV10 gave after the learned potential's quench.", "known_error": "It was 4% from the measured density (root mean square) in 45 oxide glasses and dense films.", "g_per_cm3": 7.05}, "thermal_conductivity": {"method": "Calculated by the harmonic theory of Allen and Feldman, in r²SCAN+rVV10 without spin, by our plane-wave PAW DFT code. That relaxed the cell's atoms again at its volume, to 0.003 eV/Å, and found its force constants by perturbation theory, at 500 eV and Γ. They were interpolated to 4×4×4 wavevectors, with the long-ranged forces of the Born charges. A mode's diffusivity sums its couplings to the others by the heat flux, and we gave that sum's delta function a Gaussian's standard deviation of 1.1 meV, which is four spacings of the lower half of the modes. The modes have Bose–Einstein statistics, and the structure is frozen at every temperature. Anharmonicity, the long free paths of sound waves, any electrons' heat and a film's interfaces are left out.", "known_error": "It usually reads low, and it failed its check on films. For about 55 bulk oxide glasses at room temperature, it gave a median 0.8 of the measured value, and 0.65 to 1.1 for eight in ten. About a quarter of those were measured as diffusivities, which we multiplied by our own heat capacities. For 19 oxide and nitride films the median was 0.8 too, but that range was 0.5 to 1.6, and it predicted the changes between one laboratory's films no better than assuming none. In–Zn and In–Ga–Zn oxides read 0.45 to 0.75, and no oxide of Hf or Zr could be checked. Other temperatures are nearly unchecked, and the cold values can be much lower still, as Si₃N₄'s was at 100 K.", "at_300_k_w_per_m_k": 0.62, "along_x_y_and_z_at_300_k_w_per_m_k": [0.661, 0.613, 0.586], "by_temperature_w_per_m_k": {"100 K": 0.315, "150 K": 0.425, "200 K": 0.509, "250 K": 0.572, "300 K": 0.62, "400 K": 0.683, "500 K": 0.72, "600 K": 0.743}}, "dielectric_response": {"method": "Perturbation theory in r²SCAN+rVV10 by our DFT code, on a shifted 2×2×2 mesh, with the ions' part from the harmonic modes at Γ. One soft mode can dominate that part in a cell.", "known_error": "These weren't themselves checked against measurements. In 356 oxide cells both constants were a median 2% above those of a method in VASP, whose static constant erred by about 25% against measured oxides. That one was 1.6 to 1.8 times too high for five of nine films with much La or Zr, and only 0.4 to 0.6 of the four highest measured constants, those of Nb₂O₅, SrTa₂O₆, LaLuO₃ and a bismuth borate.", "electronic_dielectric_constant": 4.06, "static_dielectric_constant": 16.9, "mean_born_charges_e": {"O": -2.38, "Ta": 5.78, "Y": 4.25, "Zr": 5.5}}, "run_times": ["r²SCAN+rVV10 relaxation, perturbation theory with a field and Allen–Feldman sums in our DFT code (100 atoms): 684 s on 16 vCPUs (AMD EPYC)."]}